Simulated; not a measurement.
{"formula": "Rh3SiB", "space_group": "P2_1/m", "property": "optical response and colour of a metal", "method": {"name": "r²SCAN", "program": "dft", "known_error": "In our tests on 21 metals, its reflectance near 633 nm missed the measured one by 4 percentage points in the median, but by 19 to 28 in copper, TiN and AuAl₂, and in an earlier test by 38 in VN."}, "notes": ["The spectrum is that of independent particles, without local fields or spin–orbit coupling. The free electrons' damping isn't calculated, but taken as 0.1 eV. The transitions between bands are smeared by 0.1 eV, and their lifetimes, which would smooth peaks and dips, are left out.", "A reflectance is a flat surface's at normal incidence, and the colour is that of its mirror reflection in daylight. They and ε are means over polarisations. The film is free-standing and has that mean ε, and the sunlight is AM1.5G. The sphere is far smaller than the wavelength, and a value for a range is a mean over photon energy.", "The lowest plasmon is taken as the first energy at which ε₁ rises through zero with an ε₂ under 2, or under 5 if that zero is sharp. The strongest peak of energy loss can lie far higher. Over 8 eV ε₁ often grazes zero, so the plasmon can be many eV wide, and another zero could have counted. Its energy hasn't been tested against measurement."], "structure": {"cell": {"a": 5.793, "b": 3.729, "c": 6.013, "beta": 112.29}, "sites": [["Rh", "2e", 0.0539, 0.25, 0.2345], ["Rh", "2e", 0.3147, 0.25, 0.9222], ["Rh", "2e", 0.6529, 0.25, 0.421], ["Si", "2e", 0.6775, 0.25, 0.8235], ["B", "2e", 0.0473, 0.25, 0.582]], "relaxed_in": "r²SCAN", "starting_structure": "a calculated one from the Alexandria database"}, "values": {"unscreened_plasma_energy_of_free_electrons_eV": 2.83, "least_unscreened_plasma_energy_over_polarisations_eV": 2.59, "polarisation_of_plasmon_and_onset": "in the direction in which the crystal conducts best", "lowest_plasmon_eV": 21.76, "interband_onset_eV": null, "reflectance_percent": {"450 nm": 45, "550 nm": 47, "633 nm": 50, "650 nm": 51}, "permittivity_at_633_nm": {"ε1": 1.7, "ε2": 17}, "interband_ε2": {"0.5 eV": 87, "0.75 eV": 58, "1 eV": 40, "1.25 eV": 29, "1.5 eV": 21, "2 eV": 17, "3 eV": 14, "5 eV": 9.4}, "colour_CIELAB": {"L*": 74, "a*": 1, "b*": 2, "C*": 3}, "sunlight_absorbed_by_an_opaque_piece_percent": 45, "daylight_through_a_10_nm_film_percent": 28, "width_of_hyperbolic_range_eV": 0.0, "absorption_of_a_small_sphere_in_water_um2_per_um3": {"400 to 700 nm": 14, "700 to 1350 nm": 5.8}, "mean_interband_ε2_from_800_to_2500_nm": 44}, "ground_state": {"method": "r²SCAN", "program": "dft", "energy_above_hull_meV_per_atom": 64, "magnetic_order": "none"}, "notes_on_the_results": {"notes": ["The free electrons' plasma energy is 2.83 eV (2.9 along b, 2.9 at 8° from c and 2.6 nearly perpendicular to the bc plane). The plasmon is given for light polarised in the direction in which the crystal conducts best. That polarisation's ε₁ first rises through zero at 0.34 eV, but with an ε₂ of 112 that is too damped to count as a plasmon. The lowest zero that is sharp, or has little loss, is the plasmon at 21.76 eV.", "For light polarised in the direction in which the crystal conducts best, the ε₂ of the transitions between bands is already over 1 at 0.3 eV, the lowest energy that is looked at, so no onset is given. A clear window, in which it stays under 1 just above the plasmon, is looked for only where the plasmon lies under 5 eV.", "At 633 nm, by axis, ε is −4.3 + 19i at 19° from c, 4.1 + 21i at 42° from a and 5.3 + 13i along b. Depending on the polarisation, the reflectance runs from 41 to 57%, a contrast of 16 points.", "The absorption of a small sphere of it in water has no strong, clear peak between 0.5 and 5 eV, but rises to 49 μm² per μm³ by 5 eV. The sphere's plasmon needs ε₁ near −3.5 and a small ε₂.", "From 0.3 eV, the lowest energy that is looked at, to 2.43 eV, ε₁ is negative for one polarisation and positive for another, and that is the widest of several such stretches. But to count as hyperbolic it has to be larger in size than ε₂ in both, and no such range is 0.05 eV wide. Within that stretch it comes nearest at 1.96 eV, where ε is −4.3 + 19i at 19° from c and 5.3 + 13i along b."]}, "run_times": {"this_property": ["r²SCAN single point with independent-particle optics (10 atoms, 504 k-points, 252-point k-mesh for the optics, 130 bands, k·p interpolation between the k-points): 1.7 min on 4 vCPUs (AMD EPYC)."]}}